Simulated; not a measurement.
{"formula": "Co3Al2Si3O12", "space_group": "Ia-3d", "property": "magnetic ground state among collinear orders", "method": {"name": "r²SCAN+U (U = 2.3 eV on Co)", "program": "dft", "known_error": "On oxides and halides with a U in our tests, it told rightly whether a magnet has a net moment or is an antiferromagnet in 158 of 184, missed measured ordered moments by 0.3 μB on average, and gave an order to 10 of 11 that really have none. Its competing phases and elements may have used any of our builds. Put on one zero, their energies agreed within 0.13 meV per atom in nine of ten, but about one magnetic run in fifty ended in another state."}, "notes": ["The moments are spins alone, and a site's is that within a sphere whose radius is about 0.4 of its atom's shortest bond.", "In our tests on oxides, the gap in r²SCAN with a U missed measured ones by 0.5 eV on average, and was about as often too wide as too narrow."], "caution": "Some of these results are doubtful; see the notes after them.", "values": {"magnetic_order": "antiferromagnetic", "kind_of_order_is_decided_in_this_method": true, "net_moment_μB_per_formula_unit": 0.0, "site_moments_μB": {"Co": [2.68, -2.68], "O": [0.04, -0.04]}, "list_of_orders": [{"order": "the ground state's order (spins opposed in none of the Co–Co pairs at 3.51 Å, all at 5.36 Å and half at 6.40 Å)", "energy_meV_per_magnetic_atom": -1.4}, {"order": "spins opposed in half of the Co–Co pairs at 3.51 Å, half at 5.36 Å and all at 6.40 Å", "energy_meV_per_magnetic_atom": -0.1}, {"order": "spins opposed in 1/3 of the Co–Co pairs at 3.51 Å, 2/3 at 5.36 Å and half at 6.40 Å", "energy_meV_per_magnetic_atom": -0.1}, {"order": "spins opposed in 1/4 of the Co–Co pairs at 3.51 Å, half at 5.36 Å and half at 6.40 Å", "energy_meV_per_magnetic_atom": -0.1}, {"order": "parallel spins", "energy_meV_per_magnetic_atom": 0}]}, "structure": {"cell": {"a": 11.456}, "sites": [["Co", "24c", 0.125, 0, 0.25], ["Al", "16a", 0, 0, 0], ["Si", "24d", 0.375, 0, 0.25], ["O", "96h", 0.0339, 0.0514, 0.6528]], "relaxed_in": "r²SCAN+U (U = 2.3 eV on Co)", "starting_structure": "a measured one from the Crystallography Open Database"}, "ground_state": {"method": "r²SCAN+U", "program": "dft", "energy_above_hull_meV_per_atom": 13}, "notes_on_the_results": {"notes": ["By their coarse meshes of k-points, the list's energies can be several meV off.", "Spins are parallel out to 3.51 Å, and opposed in all of the Co–Co pairs at 5.36 Å and in all at 5.73 Å.", "This is the lowest state found from 22 collinear starts. The list's distances and energies, per Co, are from rougher runs with fewer k-points, on the structure relaxed from parallel spins. With the full k-points, and relaxed only where that promised a gain, this state lies 1.4 meV per Co below parallel spins. Relaxing this order promised next to no gain, so its structure is the one to which the parallel start relaxed. The list leaves out further states, from +0.3 up.", "The electrons with a U may settle in several states, and this is the lowest that a search found in this cell."]}}